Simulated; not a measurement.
{"formula": "LaMgCuP2", "space_group": "P3m1", "property": "band gap under pressure", "method": {"name": "r²SCAN, from cells of slightly less and more volume with the shape and atoms relaxed, at 0 K", "program": "dft", "known_error": "In our tests of r²SCAN on nine mostly stiff crystals without moments, the gap's dE/d ln V was on average 1.0 eV from the measured one and its dE/dP 7 meV per GPa, though a soft crystal's error per GPa can be many times that."}, "caution": "Some of these results are doubtful; see the notes after them.", "values": {"gap_slope_with_pressure_meV_per_GPa": -11.0, "gap_slope_with_log_volume_eV": 0.88, "least_direct_gap_slope_with_log_volume_eV": 1.1, "hydrostatic_bulk_modulus_GPa": 80.3}, "structure": {"cell": {"a": 4.147, "c": 6.924}, "sites": [["La", "1a", 0, 0, 0], ["Mg", "1b", "1/3", "2/3", 0.4027], ["Cu", "1c", "2/3", "1/3", 0.6588], ["P", "1b", "1/3", "2/3", 0.7597], ["P", "1c", "2/3", "1/3", 0.2787]], "relaxed_in": "r²SCAN", "starting_structure": "a guess, made by putting other elements into another crystal's structure, and relaxing or resizing it with learned potentials"}, "ground_state": {"method": "r²SCAN", "program": "dft", "energy_above_hull_meV_per_atom": 0, "band_gap_eV": 0.72, "magnetic_order": "none"}, "notes_on_the_results": {"notes": ["With 2% less and more volume (steps of 0.02 in ln V), and the shape and atoms relaxed, the pressure changes by +1.68 and −1.53 GPa, which is a bulk modulus of 80.3 GPa. Each 1% of volume changes a by 0.32% and c by 0.36%.", "The r²SCAN gap changes by −20 meV when squeezed and by +15 meV when stretched, so dE/d ln V is 0.88 eV and dE/dP is −11.0 meV per GPa.", "The least direct gap changes by −22 meV when squeezed and by +22 meV when stretched, so its dE/d ln V is 1.10 eV and its dE/dP is −13.7 meV per GPa.", "A slope of under 1 eV in the volume is within the method's error, so even its sign is unsure.", "The remaining notes are on the crystal's structure and ground state.", "At its size, the gap in r²SCAN is typically 20 to 40% too narrow, by our tests, and can be under half the real one."]}, "run_times": {"this_property": ["r²SCAN relaxation in a fixed cell, 5 runs (5 atoms, 450 k-points): from 11 s (1 step) to 24 s (5 steps) on 4 vCPUs (AMD EPYC), summing to 90 s.", "r²SCAN single point with band energies, 3 runs (5 atoms, bands at 47 k-points): from 7 s to 9 s (both of those: 288 k-points) on 4 vCPUs (AMD EPYC), summing to 23 s.", "Together these used 7.5 vCPU-minutes."]}}